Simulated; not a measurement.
{"series": "A molecule breaks one of a surface atom's bonds (the etchant: HF; the proton's relay: none; the surface: 4H-SiC(0001), with one H on each top Si atom; the site: 1; the atom's end groups at first: F; the kind of bond: one to the solid; the earlier steps' gas: HF)", "what_changes": "the number of earlier steps on that atom", "about": "These values are gathered from the members' own records, and the series may have further members that aren't given here. A pair of members is compared in the methods that have both. The methods disagree on it if two put it in opposite orders, each by more than any stated margin, and it's otherwise too close to tell if one is within that margin. Signs are counted likewise. A percentage is null where the mean size is within the margin. Agreement between methods doesn't show that they're right.", "quantities": [{"quantity": "the barrier from the lowest earlier minimum on the surface to the saddle, in eV", "methods_and_checks": [{"for": ["0, (*C)₃SiF, bond to *C (a back bond)"], "about": "Plane-wave PAW DFT on slabs in VASP 6.6.1, with no zero-point terms. A learned potential proposed the structures, r²SCAN+rVV10 converged them, and any other method is a single point on those. Where 17 saddles from the same search were set against experiments, mostly for small molecules on silicon and metals, r²SCAN+rVV10's energy from the gas was off by 0.38 eV on average (70% of their mean size), and too low in 16. Against seven measured activation energies of eliminations from silanes, halodisilanes and germanes in the gas, r²SCAN+rVV10 with zero-point terms was off by 0.18 eV on average (8%), and missed our mark on the changes between like reactions (0.28 eV off, or about 100% of their mean size). On those molecules ωB97M-V (7%) and CCSD(T) (5%) met our marks. The highest step of one atom's removal didn't predict the measured activation energies of eight whole etches of Si and SiO₂, and missed our mark. Three of those, all by halogens or their atoms, had a stage for which no path to a stable product was found, and the other five were off by 0.8 eV on average (about 80%). These checks, and any counts of repeated searches, are from calculations in our DFT code, another code. The quickest 26 of 28 steps that were searched afresh in both codes had the same sort of outcome, though in one a search found only a part of the path. Their r²SCAN+rVV10 barriers and other energies differed by a mean 0.018 eV (under 2%), and by at most 0.05 eV but for two reaction energies (0.13 and 0.28 eV), whose searches probably found different products. The other 2 weren't compared. RPBE has no dispersion term, so can put a state that dispersion binds, as it does a large adsorbed molecule, far too high. The methods' agreement is therefore also counted without it. A value “on a cluster” is a hybrid's on the slab, corrected to the named method on a cluster that is cut from it, and so isn't independent of that hybrid's."}, {"for": ["1, (*C)₂SiF₂, bond to *C (a back bond)", "2, (*C)SiF₃, bond to *C (a back bond)"], "about": "Plane-wave PAW DFT on slabs in VASP 6.6.1, with no zero-point terms. A learned potential proposed the structures, r²SCAN+rVV10 converged them, and any other method is a single point on those. Where 17 saddles from the same search were set against experiments, mostly for small molecules on silicon and metals, r²SCAN+rVV10's energy from the gas was off by 0.38 eV on average (70% of their mean size), and too low in 16. Against seven measured activation energies of eliminations from silanes, halodisilanes and germanes in the gas, r²SCAN+rVV10 with zero-point terms was off by 0.18 eV on average (8%), and missed our mark on the changes between like reactions (0.28 eV off, or about 100% of their mean size). On those molecules ωB97M-V (7%) and CCSD(T) (5%) met our marks. The highest step of one atom's removal didn't predict the measured activation energies of eight whole etches of Si and SiO₂, and missed our mark. Three of those, all by halogens or their atoms, had a stage for which no path to a stable product was found, and the other five were off by 0.8 eV on average (about 80%). These checks, and any counts of repeated searches, are from calculations in our DFT code, another code. The quickest 26 of 28 steps that were searched afresh in both codes had the same sort of outcome, though in one a search found only a part of the path. Their r²SCAN+rVV10 barriers and other energies differed by a mean 0.018 eV (under 2%), and by at most 0.05 eV but for two reaction energies (0.13 and 0.28 eV), whose searches probably found different products. The other 2 weren't compared. RPBE has no dispersion term, so can put a state that dispersion binds, as it does a large adsorbed molecule, far too high. The methods' agreement is therefore also counted without it."}], "members": [{"member": "0, (*C)₃SiF, bond to *C (a back bond)", "note": "Its own record lists a doubt.", "r²SCAN+rVV10": 2.53, "HSE06-D3(BJ)": 2.67, "rev-vdW-DF2": 2.52, "RPBE": 2.92, "ωB97M-V on a cluster": 2.66}, {"member": "1, (*C)₂SiF₂, bond to *C (a back bond)", "note": "Its own record lists a doubt. Earlier steps pressed their atoms into a tight place, and the value includes the relief of any strain there.", "r²SCAN+rVV10": 2.05, "HSE06-D3(BJ)": 2.2, "rev-vdW-DF2": 2.05, "RPBE": 2.41}, {"member": "2, (*C)SiF₃, bond to *C (a back bond)", "note": "Other bonds changed too, so its value isn't this step's. Its path starts after some of the surface's atoms have changed their bonds, whose barrier wasn't calculated. Earlier steps left its group in a pit, and the value includes the relief of any strain there."}], "agreement": {"margin": 0.03, "all methods but RPBE and ωB97M-V on a cluster": {"on_each_member's_sign": {"agree": 2, "disagree": 0}, "on_each_pair's_order": {"agree": 1, "disagree": 0}}, "all methods": {"on_each_member's_sign": {"agree": 2, "disagree": 0}, "on_each_pair's_order": {"agree": 1, "disagree": 0}}, "HSE06-D3(BJ) against r²SCAN+rVV10": {"on_each_member's_sign": {"agree": 2, "disagree": 0}, "on_each_pair's_order": {"agree": 1, "disagree": 0}, "mean_difference": 0.145, "mean_absolute_difference_as_percent_of_the_mean_size": 6.3, "mean_absolute_difference_in_changes_between_members_as_percent_of_their_mean_size": 2.1}, "rev-vdW-DF2 against r²SCAN+rVV10": {"on_each_member's_sign": {"agree": 2, "disagree": 0}, "on_each_pair's_order": {"agree": 1, "disagree": 0}, "mean_difference": -0.005, "mean_absolute_difference_as_percent_of_the_mean_size": 0.2, "mean_absolute_difference_in_changes_between_members_as_percent_of_their_mean_size": 2.1}, "RPBE against r²SCAN+rVV10": {"on_each_member's_sign": {"agree": 2, "disagree": 0}, "on_each_pair's_order": {"agree": 1, "disagree": 0}, "mean_difference": 0.375, "mean_absolute_difference_as_percent_of_the_mean_size": 16.4, "mean_absolute_difference_in_changes_between_members_as_percent_of_their_mean_size": 6.2}}}, {"quantity": "the largest rise on the whole way from the reactants to the products, any desorption included, in eV", "methods_and_checks": [{"for": ["0, (*C)₃SiF, bond to *C (a back bond)"], "about": "Plane-wave PAW DFT on slabs in VASP 6.6.1, with no zero-point terms. A learned potential proposed the structures, r²SCAN+rVV10 converged them, and any other method is a single point on those. Where 17 saddles from the same search were set against experiments, mostly for small molecules on silicon and metals, r²SCAN+rVV10's energy from the gas was off by 0.38 eV on average (70% of their mean size), and too low in 16. Against seven measured activation energies of eliminations from silanes, halodisilanes and germanes in the gas, r²SCAN+rVV10 with zero-point terms was off by 0.18 eV on average (8%), and missed our mark on the changes between like reactions (0.28 eV off, or about 100% of their mean size). On those molecules ωB97M-V (7%) and CCSD(T) (5%) met our marks. The highest step of one atom's removal didn't predict the measured activation energies of eight whole etches of Si and SiO₂, and missed our mark. Three of those, all by halogens or their atoms, had a stage for which no path to a stable product was found, and the other five were off by 0.8 eV on average (about 80%). These checks, and any counts of repeated searches, are from calculations in our DFT code, another code. The quickest 26 of 28 steps that were searched afresh in both codes had the same sort of outcome, though in one a search found only a part of the path. Their r²SCAN+rVV10 barriers and other energies differed by a mean 0.018 eV (under 2%), and by at most 0.05 eV but for two reaction energies (0.13 and 0.28 eV), whose searches probably found different products. The other 2 weren't compared. RPBE has no dispersion term, so can put a state that dispersion binds, as it does a large adsorbed molecule, far too high. The methods' agreement is therefore also counted without it. A value “on a cluster” is a hybrid's on the slab, corrected to the named method on a cluster that is cut from it, and so isn't independent of that hybrid's."}, {"for": ["1, (*C)₂SiF₂, bond to *C (a back bond)", "2, (*C)SiF₃, bond to *C (a back bond)"], "about": "Plane-wave PAW DFT on slabs in VASP 6.6.1, with no zero-point terms. A learned potential proposed the structures, r²SCAN+rVV10 converged them, and any other method is a single point on those. Where 17 saddles from the same search were set against experiments, mostly for small molecules on silicon and metals, r²SCAN+rVV10's energy from the gas was off by 0.38 eV on average (70% of their mean size), and too low in 16. Against seven measured activation energies of eliminations from silanes, halodisilanes and germanes in the gas, r²SCAN+rVV10 with zero-point terms was off by 0.18 eV on average (8%), and missed our mark on the changes between like reactions (0.28 eV off, or about 100% of their mean size). On those molecules ωB97M-V (7%) and CCSD(T) (5%) met our marks. The highest step of one atom's removal didn't predict the measured activation energies of eight whole etches of Si and SiO₂, and missed our mark. Three of those, all by halogens or their atoms, had a stage for which no path to a stable product was found, and the other five were off by 0.8 eV on average (about 80%). These checks, and any counts of repeated searches, are from calculations in our DFT code, another code. The quickest 26 of 28 steps that were searched afresh in both codes had the same sort of outcome, though in one a search found only a part of the path. Their r²SCAN+rVV10 barriers and other energies differed by a mean 0.018 eV (under 2%), and by at most 0.05 eV but for two reaction energies (0.13 and 0.28 eV), whose searches probably found different products. The other 2 weren't compared. RPBE has no dispersion term, so can put a state that dispersion binds, as it does a large adsorbed molecule, far too high. The methods' agreement is therefore also counted without it."}], "members": [{"member": "0, (*C)₃SiF, bond to *C (a back bond)", "note": "Its own record lists a doubt.", "r²SCAN+rVV10": 2.53, "HSE06-D3(BJ)": 2.67, "rev-vdW-DF2": 2.52, "RPBE": 2.92, "ωB97M-V on a cluster": 2.66}, {"member": "1, (*C)₂SiF₂, bond to *C (a back bond)", "note": "Its own record lists a doubt. Earlier steps pressed their atoms into a tight place, and the value includes the relief of any strain there.", "r²SCAN+rVV10": 2.05, "HSE06-D3(BJ)": 2.2, "rev-vdW-DF2": 2.05, "RPBE": 2.41}, {"member": "2, (*C)SiF₃, bond to *C (a back bond)", "note": "Other bonds changed too, so its value isn't this step's. Its path starts after some of the surface's atoms have changed their bonds, whose barrier wasn't calculated. Earlier steps left its group in a pit, and the value includes the relief of any strain there."}], "agreement": {"margin": 0.03, "all methods but RPBE and ωB97M-V on a cluster": {"on_each_member's_sign": {"agree": 2, "disagree": 0}, "on_each_pair's_order": {"agree": 1, "disagree": 0}}, "all methods": {"on_each_member's_sign": {"agree": 2, "disagree": 0}, "on_each_pair's_order": {"agree": 1, "disagree": 0}}, "HSE06-D3(BJ) against r²SCAN+rVV10": {"on_each_member's_sign": {"agree": 2, "disagree": 0}, "on_each_pair's_order": {"agree": 1, "disagree": 0}, "mean_difference": 0.145, "mean_absolute_difference_as_percent_of_the_mean_size": 6.3, "mean_absolute_difference_in_changes_between_members_as_percent_of_their_mean_size": 2.1}, "rev-vdW-DF2 against r²SCAN+rVV10": {"on_each_member's_sign": {"agree": 2, "disagree": 0}, "on_each_pair's_order": {"agree": 1, "disagree": 0}, "mean_difference": -0.005, "mean_absolute_difference_as_percent_of_the_mean_size": 0.2, "mean_absolute_difference_in_changes_between_members_as_percent_of_their_mean_size": 2.1}, "RPBE against r²SCAN+rVV10": {"on_each_member's_sign": {"agree": 2, "disagree": 0}, "on_each_pair's_order": {"agree": 1, "disagree": 0}, "mean_difference": 0.375, "mean_absolute_difference_as_percent_of_the_mean_size": 16.4, "mean_absolute_difference_in_changes_between_members_as_percent_of_their_mean_size": 6.2}}}, {"quantity": "the saddle's energy from the gas, in eV", "methods_and_checks": [{"for": ["0, (*C)₃SiF, bond to *C (a back bond)"], "about": "Plane-wave PAW DFT on slabs in VASP 6.6.1, with no zero-point terms. A learned potential proposed the structures, r²SCAN+rVV10 converged them, and any other method is a single point on those. Where 17 saddles from the same search were set against experiments, mostly for small molecules on silicon and metals, r²SCAN+rVV10's energy from the gas was off by 0.38 eV on average (70% of their mean size), and too low in 16. Against seven measured activation energies of eliminations from silanes, halodisilanes and germanes in the gas, r²SCAN+rVV10 with zero-point terms was off by 0.18 eV on average (8%), and missed our mark on the changes between like reactions (0.28 eV off, or about 100% of their mean size). On those molecules ωB97M-V (7%) and CCSD(T) (5%) met our marks. The highest step of one atom's removal didn't predict the measured activation energies of eight whole etches of Si and SiO₂, and missed our mark. Three of those, all by halogens or their atoms, had a stage for which no path to a stable product was found, and the other five were off by 0.8 eV on average (about 80%). These checks, and any counts of repeated searches, are from calculations in our DFT code, another code. The quickest 26 of 28 steps that were searched afresh in both codes had the same sort of outcome, though in one a search found only a part of the path. Their r²SCAN+rVV10 barriers and other energies differed by a mean 0.018 eV (under 2%), and by at most 0.05 eV but for two reaction energies (0.13 and 0.28 eV), whose searches probably found different products. The other 2 weren't compared. RPBE has no dispersion term, so can put a state that dispersion binds, as it does a large adsorbed molecule, far too high. The methods' agreement is therefore also counted without it. A value “on a cluster” is a hybrid's on the slab, corrected to the named method on a cluster that is cut from it, and so isn't independent of that hybrid's."}, {"for": ["1, (*C)₂SiF₂, bond to *C (a back bond)", "2, (*C)SiF₃, bond to *C (a back bond)"], "about": "Plane-wave PAW DFT on slabs in VASP 6.6.1, with no zero-point terms. A learned potential proposed the structures, r²SCAN+rVV10 converged them, and any other method is a single point on those. Where 17 saddles from the same search were set against experiments, mostly for small molecules on silicon and metals, r²SCAN+rVV10's energy from the gas was off by 0.38 eV on average (70% of their mean size), and too low in 16. Against seven measured activation energies of eliminations from silanes, halodisilanes and germanes in the gas, r²SCAN+rVV10 with zero-point terms was off by 0.18 eV on average (8%), and missed our mark on the changes between like reactions (0.28 eV off, or about 100% of their mean size). On those molecules ωB97M-V (7%) and CCSD(T) (5%) met our marks. The highest step of one atom's removal didn't predict the measured activation energies of eight whole etches of Si and SiO₂, and missed our mark. Three of those, all by halogens or their atoms, had a stage for which no path to a stable product was found, and the other five were off by 0.8 eV on average (about 80%). These checks, and any counts of repeated searches, are from calculations in our DFT code, another code. The quickest 26 of 28 steps that were searched afresh in both codes had the same sort of outcome, though in one a search found only a part of the path. Their r²SCAN+rVV10 barriers and other energies differed by a mean 0.018 eV (under 2%), and by at most 0.05 eV but for two reaction energies (0.13 and 0.28 eV), whose searches probably found different products. The other 2 weren't compared. RPBE has no dispersion term, so can put a state that dispersion binds, as it does a large adsorbed molecule, far too high. The methods' agreement is therefore also counted without it."}], "members": [{"member": "0, (*C)₃SiF, bond to *C (a back bond)", "note": "Its own record lists a doubt.", "r²SCAN+rVV10": 2.28, "HSE06-D3(BJ)": 2.43, "rev-vdW-DF2": 2.29, "RPBE": 2.84, "ωB97M-V on a cluster": 2.43}, {"member": "1, (*C)₂SiF₂, bond to *C (a back bond)", "note": "Its own record lists a doubt. Earlier steps pressed their atoms into a tight place, and the value includes the relief of any strain there.", "r²SCAN+rVV10": 1.83, "HSE06-D3(BJ)": 2.01, "rev-vdW-DF2": 1.86, "RPBE": 2.37}, {"member": "2, (*C)SiF₃, bond to *C (a back bond)", "note": "Other bonds changed too, so its value isn't this step's. Its path starts after some of the surface's atoms have changed their bonds, whose barrier wasn't calculated. Earlier steps left its group in a pit, and the value includes the relief of any strain there."}], "agreement": {"margin": 0.03, "all methods but RPBE and ωB97M-V on a cluster": {"on_each_member's_sign": {"agree": 2, "disagree": 0}, "on_each_pair's_order": {"agree": 1, "disagree": 0}}, "all methods": {"on_each_member's_sign": {"agree": 2, "disagree": 0}, "on_each_pair's_order": {"agree": 1, "disagree": 0}}, "HSE06-D3(BJ) against r²SCAN+rVV10": {"on_each_member's_sign": {"agree": 2, "disagree": 0}, "on_each_pair's_order": {"agree": 1, "disagree": 0}, "mean_difference": 0.165, "mean_absolute_difference_as_percent_of_the_mean_size": 8.0, "mean_absolute_difference_in_changes_between_members_as_percent_of_their_mean_size": 6.7}, "rev-vdW-DF2 against r²SCAN+rVV10": {"on_each_member's_sign": {"agree": 2, "disagree": 0}, "on_each_pair's_order": {"agree": 1, "disagree": 0}, "mean_difference": 0.02, "mean_absolute_difference_as_percent_of_the_mean_size": 1.0, "mean_absolute_difference_in_changes_between_members_as_percent_of_their_mean_size": 4.4}, "RPBE against r²SCAN+rVV10": {"on_each_member's_sign": {"agree": 2, "disagree": 0}, "on_each_pair's_order": {"agree": 1, "disagree": 0}, "mean_difference": 0.55, "mean_absolute_difference_as_percent_of_the_mean_size": 26.8, "mean_absolute_difference_in_changes_between_members_as_percent_of_their_mean_size": 4.4}}}, {"quantity": "the adsorption energy, in eV", "methods_and_checks": [{"for": ["0, (*C)₃SiF, bond to *C (a back bond)"], "about": "Plane-wave PAW DFT on slabs in VASP 6.6.1, with no zero-point terms. A learned potential proposed the structures, r²SCAN+rVV10 converged them, and any other method is a single point on those. Where 17 saddles from the same search were set against experiments, mostly for small molecules on silicon and metals, r²SCAN+rVV10's energy from the gas was off by 0.38 eV on average (70% of their mean size), and too low in 16. Against seven measured activation energies of eliminations from silanes, halodisilanes and germanes in the gas, r²SCAN+rVV10 with zero-point terms was off by 0.18 eV on average (8%), and missed our mark on the changes between like reactions (0.28 eV off, or about 100% of their mean size). On those molecules ωB97M-V (7%) and CCSD(T) (5%) met our marks. The highest step of one atom's removal didn't predict the measured activation energies of eight whole etches of Si and SiO₂, and missed our mark. Three of those, all by halogens or their atoms, had a stage for which no path to a stable product was found, and the other five were off by 0.8 eV on average (about 80%). These checks, and any counts of repeated searches, are from calculations in our DFT code, another code. The quickest 26 of 28 steps that were searched afresh in both codes had the same sort of outcome, though in one a search found only a part of the path. Their r²SCAN+rVV10 barriers and other energies differed by a mean 0.018 eV (under 2%), and by at most 0.05 eV but for two reaction energies (0.13 and 0.28 eV), whose searches probably found different products. The other 2 weren't compared. RPBE has no dispersion term, so can put a state that dispersion binds, as it does a large adsorbed molecule, far too high. The methods' agreement is therefore also counted without it. A value “on a cluster” is a hybrid's on the slab, corrected to the named method on a cluster that is cut from it, and so isn't independent of that hybrid's."}, {"for": ["1, (*C)₂SiF₂, bond to *C (a back bond)", "2, (*C)SiF₃, bond to *C (a back bond)"], "about": "Plane-wave PAW DFT on slabs in VASP 6.6.1, with no zero-point terms. A learned potential proposed the structures, r²SCAN+rVV10 converged them, and any other method is a single point on those. Where 17 saddles from the same search were set against experiments, mostly for small molecules on silicon and metals, r²SCAN+rVV10's energy from the gas was off by 0.38 eV on average (70% of their mean size), and too low in 16. Against seven measured activation energies of eliminations from silanes, halodisilanes and germanes in the gas, r²SCAN+rVV10 with zero-point terms was off by 0.18 eV on average (8%), and missed our mark on the changes between like reactions (0.28 eV off, or about 100% of their mean size). On those molecules ωB97M-V (7%) and CCSD(T) (5%) met our marks. The highest step of one atom's removal didn't predict the measured activation energies of eight whole etches of Si and SiO₂, and missed our mark. Three of those, all by halogens or their atoms, had a stage for which no path to a stable product was found, and the other five were off by 0.8 eV on average (about 80%). These checks, and any counts of repeated searches, are from calculations in our DFT code, another code. The quickest 26 of 28 steps that were searched afresh in both codes had the same sort of outcome, though in one a search found only a part of the path. Their r²SCAN+rVV10 barriers and other energies differed by a mean 0.018 eV (under 2%), and by at most 0.05 eV but for two reaction energies (0.13 and 0.28 eV), whose searches probably found different products. The other 2 weren't compared. RPBE has no dispersion term, so can put a state that dispersion binds, as it does a large adsorbed molecule, far too high. The methods' agreement is therefore also counted without it."}], "members": [{"member": "0, (*C)₃SiF, bond to *C (a back bond)", "note": "Its own record lists a doubt.", "r²SCAN+rVV10": -0.25, "HSE06-D3(BJ)": -0.24, "rev-vdW-DF2": -0.23, "RPBE": -0.08, "ωB97M-V on a cluster": -0.23}, {"member": "1, (*C)₂SiF₂, bond to *C (a back bond)", "note": "Its own record lists a doubt. Earlier steps pressed their atoms into a tight place, and the value includes the relief of any strain there.", "r²SCAN+rVV10": -0.22, "HSE06-D3(BJ)": -0.2, "rev-vdW-DF2": -0.2, "RPBE": -0.04}, {"member": "2, (*C)SiF₃, bond to *C (a back bond)", "note": "Its own record lists a doubt. Its path starts after some of the surface's atoms have changed their bonds, whose barrier wasn't calculated. Earlier steps left its group in a pit, and the value includes the relief of any strain there.", "r²SCAN+rVV10": -0.23, "HSE06-D3(BJ)": -0.21, "rev-vdW-DF2": -0.2, "RPBE": -0.04}], "agreement": {"margin": 0.03, "all methods but RPBE and ωB97M-V on a cluster": {"on_each_member's_sign": {"agree": 3, "disagree": 0}, "on_each_pair's_order": {"agree": 0, "disagree": 0, "too_close_to_tell": 3}}, "all methods": {"on_each_member's_sign": {"agree": 3, "disagree": 0}, "on_each_pair's_order": {"agree": 0, "disagree": 0, "too_close_to_tell": 3}}, "HSE06-D3(BJ) against r²SCAN+rVV10": {"on_each_member's_sign": {"agree": 3, "disagree": 0}, "on_each_pair's_order": {"agree": 0, "disagree": 0, "too_close_to_tell": 3}, "mean_difference": 0.0167, "mean_absolute_difference_as_percent_of_the_mean_size": 7.1, "mean_absolute_difference_in_changes_between_members_as_percent_of_their_mean_size": null}, "rev-vdW-DF2 against r²SCAN+rVV10": {"on_each_member's_sign": {"agree": 3, "disagree": 0}, "on_each_pair's_order": {"agree": 0, "disagree": 0, "too_close_to_tell": 3}, "mean_difference": 0.0233, "mean_absolute_difference_as_percent_of_the_mean_size": 10.0, "mean_absolute_difference_in_changes_between_members_as_percent_of_their_mean_size": null}, "RPBE against r²SCAN+rVV10": {"on_each_member's_sign": {"agree": 3, "disagree": 0}, "on_each_pair's_order": {"agree": 0, "disagree": 0, "too_close_to_tell": 3}, "mean_difference": 0.18, "mean_absolute_difference_as_percent_of_the_mean_size": 77.1, "mean_absolute_difference_in_changes_between_members_as_percent_of_their_mean_size": null}}}, {"quantity": "the reaction energy, in eV", "methods_and_checks": [{"for": ["0, (*C)₃SiF, bond to *C (a back bond)"], "about": "Plane-wave PAW DFT on slabs in VASP 6.6.1, with no zero-point terms. A learned potential proposed the structures, r²SCAN+rVV10 converged them, and any other method is a single point on those. Where 17 saddles from the same search were set against experiments, mostly for small molecules on silicon and metals, r²SCAN+rVV10's energy from the gas was off by 0.38 eV on average (70% of their mean size), and too low in 16. Against seven measured activation energies of eliminations from silanes, halodisilanes and germanes in the gas, r²SCAN+rVV10 with zero-point terms was off by 0.18 eV on average (8%), and missed our mark on the changes between like reactions (0.28 eV off, or about 100% of their mean size). On those molecules ωB97M-V (7%) and CCSD(T) (5%) met our marks. The highest step of one atom's removal didn't predict the measured activation energies of eight whole etches of Si and SiO₂, and missed our mark. Three of those, all by halogens or their atoms, had a stage for which no path to a stable product was found, and the other five were off by 0.8 eV on average (about 80%). These checks, and any counts of repeated searches, are from calculations in our DFT code, another code. The quickest 26 of 28 steps that were searched afresh in both codes had the same sort of outcome, though in one a search found only a part of the path. Their r²SCAN+rVV10 barriers and other energies differed by a mean 0.018 eV (under 2%), and by at most 0.05 eV but for two reaction energies (0.13 and 0.28 eV), whose searches probably found different products. The other 2 weren't compared. RPBE has no dispersion term, so can put a state that dispersion binds, as it does a large adsorbed molecule, far too high. The methods' agreement is therefore also counted without it. A value “on a cluster” is a hybrid's on the slab, corrected to the named method on a cluster that is cut from it, and so isn't independent of that hybrid's."}, {"for": ["1, (*C)₂SiF₂, bond to *C (a back bond)", "2, (*C)SiF₃, bond to *C (a back bond)"], "about": "Plane-wave PAW DFT on slabs in VASP 6.6.1, with no zero-point terms. A learned potential proposed the structures, r²SCAN+rVV10 converged them, and any other method is a single point on those. Where 17 saddles from the same search were set against experiments, mostly for small molecules on silicon and metals, r²SCAN+rVV10's energy from the gas was off by 0.38 eV on average (70% of their mean size), and too low in 16. Against seven measured activation energies of eliminations from silanes, halodisilanes and germanes in the gas, r²SCAN+rVV10 with zero-point terms was off by 0.18 eV on average (8%), and missed our mark on the changes between like reactions (0.28 eV off, or about 100% of their mean size). On those molecules ωB97M-V (7%) and CCSD(T) (5%) met our marks. The highest step of one atom's removal didn't predict the measured activation energies of eight whole etches of Si and SiO₂, and missed our mark. Three of those, all by halogens or their atoms, had a stage for which no path to a stable product was found, and the other five were off by 0.8 eV on average (about 80%). These checks, and any counts of repeated searches, are from calculations in our DFT code, another code. The quickest 26 of 28 steps that were searched afresh in both codes had the same sort of outcome, though in one a search found only a part of the path. Their r²SCAN+rVV10 barriers and other energies differed by a mean 0.018 eV (under 2%), and by at most 0.05 eV but for two reaction energies (0.13 and 0.28 eV), whose searches probably found different products. The other 2 weren't compared. RPBE has no dispersion term, so can put a state that dispersion binds, as it does a large adsorbed molecule, far too high. The methods' agreement is therefore also counted without it."}], "members": [{"member": "0, (*C)₃SiF, bond to *C (a back bond)", "note": "Its own record lists a doubt.", "r²SCAN+rVV10": 0.75, "HSE06-D3(BJ)": 0.93, "rev-vdW-DF2": 0.89, "RPBE": 1.41, "ωB97M-V on a cluster": 0.81}, {"member": "1, (*C)₂SiF₂, bond to *C (a back bond)", "note": "Its own record lists a doubt. Earlier steps pressed their atoms into a tight place, and the value includes the relief of any strain there.", "r²SCAN+rVV10": -0.97, "HSE06-D3(BJ)": -0.77, "rev-vdW-DF2": -0.75, "RPBE": -0.49}, {"member": "2, (*C)SiF₃, bond to *C (a back bond)", "note": "Its own record lists a doubt. Its path starts after some of the surface's atoms have changed their bonds, whose barrier wasn't calculated. Earlier steps left its group in a pit, and the value includes the relief of any strain there.", "r²SCAN+rVV10": -3.09, "HSE06-D3(BJ)": -2.88, "rev-vdW-DF2": -2.97, "RPBE": -3.7}], "agreement": {"margin": 0.03, "all methods but RPBE and ωB97M-V on a cluster": {"on_each_member's_sign": {"agree": 3, "disagree": 0}, "on_each_pair's_order": {"agree": 3, "disagree": 0}}, "all methods": {"on_each_member's_sign": {"agree": 3, "disagree": 0}, "on_each_pair's_order": {"agree": 3, "disagree": 0}}, "HSE06-D3(BJ) against r²SCAN+rVV10": {"on_each_member's_sign": {"agree": 3, "disagree": 0}, "on_each_pair's_order": {"agree": 3, "disagree": 0}, "mean_difference": 0.197, "mean_absolute_difference_as_percent_of_the_mean_size": 12.3, "mean_absolute_difference_in_changes_between_members_as_percent_of_their_mean_size": 0.8}, "rev-vdW-DF2 against r²SCAN+rVV10": {"on_each_member's_sign": {"agree": 3, "disagree": 0}, "on_each_pair's_order": {"agree": 3, "disagree": 0}, "mean_difference": 0.16, "mean_absolute_difference_as_percent_of_the_mean_size": 10.0, "mean_absolute_difference_in_changes_between_members_as_percent_of_their_mean_size": 2.6}, "RPBE against r²SCAN+rVV10": {"on_each_member's_sign": {"agree": 3, "disagree": 0}, "on_each_pair's_order": {"agree": 3, "disagree": 0}, "mean_difference": 0.177, "mean_absolute_difference_as_percent_of_the_mean_size": 36.4, "mean_absolute_difference_in_changes_between_members_as_percent_of_their_mean_size": 33.1}}}]}